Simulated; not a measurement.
{"film": "amorphous In–Ga oxide (In:Ga = 2:1)", "defect": "an oxygen vacancy", "series": "Oxygen vacancies in amorphous In–Ga oxide (In:Ga = 2:1), from site to site", "method": "Plane-wave PAW DFT in our DFT code, at the one k-point (¼, ¼, ¼) and at the film's own fixed lattice. r²SCAN found the structures, with the middle of a smooth cutoff at 330 eV in the searches and then at 540 eV. HSE06, DD-PBE0 and HISS are single points at those structures, at 510 eV. DD-PBE0 has 1/ε∞ = 0.259 of exact exchange, by the film's calculated ε∞, and HISS is a double range-separated hybrid. An even number of electrons was relaxed without spin, and then tested for a lower magnetic state in r²SCAN, but in the hybrids only at saddles with a narrow gap. \"HSE06, relaxed\" is no single point, but has each structure converged again in HSE06. At each charge DFT relaxed starting structures about the site, and for a full shell that stayed there a learned potential proposed more. The lowest form at the site was taken, which needn't be the lowest in the cell. Where hops were searched, it then settled, step by step, into any lower minimum that it reaches with its electrons kept, either over less than 0.2 eV or, if that minimum is no hop away, by a way no higher than its lowest hop. Values are for the settled form unless they say otherwise. A vacancy lies at that O site of the perfect film which is left over when all O are matched to those by the least movement, so it can move while trapped electrons stay on some of the same metals. An ionised one often settles at another site, and its main level then includes that move. Annealing, which wasn't done, would let an ionised one find lower sites and the glass close up further about it, and so raise its levels. A formation energy has the Fermi level at the conduction edge, counts O from ½O₂ and H from ½H₂ at rest, and has Kumagai and Oba's correction for a charge's images. A level (q/q′) is the Fermi level at which those charges tie. Levels are counted from the same method's conduction edge in the perfect cell, with its atoms at rest, so a negative one is in the gap and a positive one in the band. That edge is at Γ, from a 2×2×2 mesh. Electrons that spread over more than a quarter of the atoms are the band's, and give no value. Atoms' shares and charges, lengths and harmonic wavenumbers are r²SCAN's. A free energy adds the ideal gas and three modes for each atom that comes or goes, and no other change in the film's vibrations or edges. To see whether the glass itself had relaxed, each full shell's form was undone, with any missing O put back in the best of up to 25 holes. A form one hop away wasn't, and may include such a gain. It's the end of one of the lowest few hops, and others may end lower. In, Ga and Zn count as bonded to O within 2.65, 2.35 and 2.5 Å, and to H within 2.45, 2.2 and 2.25. A bond to O is broken or made if it passes that by 0.15 Å on both sides. Coordinates are in Å from the O, the vacant site, the H or the middle of two H.", "film's_making": "The film is modelled by 8 cubic, periodic and stoichiometric cells of 180 atoms, with no surface and no hydrogen of their own. A learned potential cooled each from a melt, at 10 K/ps from 1,900 to 700 K, at no pressure. r²SCAN relaxed the cells to zero pressure, though a cube keeps a shear stress of about 1 GPa, and aged them: it put a vacancy (neutral, and +2) or a proton at each O, or a hydride beside each metal atom, relaxed, undid that and relaxed again, and kept any form that was over 0.04 eV lower with no O–O or metal–metal bond. A wider search can still find lower ones. A sputtered or ALD film isn't made so, and its structure may differ.", "known_errors": "At 34 sites r²SCAN's search was repeated with twice the effort and another seed. Of their 60 forms, 49 kept their energy within 0.05 eV. Seven came out lower, by up to 0.4 eV (about 30% of r²SCAN's gap), and four higher, by up to 0.75. Forms in five compositions were relaxed again in cells eight times as large, in r²SCAN at the lower cutoff and with no new search. Some bare vacancies then gave their electrons to the band, and fell by 0.4 to 1.5 eV (30% of r²SCAN's gap or more), so the small cell can hold forms that a film wouldn't. They were all three neutral ones whose filled level lay within 0.3 eV of the conduction edge, three of 13 from there to 0.7, and seven of nine at +1 within 0.6, but none of 13 deeper forms. With electrons kept at the defect, 39 levels moved by 0.05 eV (root mean square; 4% of that gap), and 81 formation energies by 0.06, but 20 others, in which more than five atoms move over 0.5 Å, by 0.18 (15%). At the same structures, 16 r²SCAN levels differed in VASP by 0.04 eV, and 40 formation energies by 0.07 (root mean squares; 3 and 5% of the gap). From each method's conduction edge, 29 levels lay on average 0.57 eV higher in r²SCAN than in the RPA with G₀W₀'s edge, and 0.40 higher in HSE06 (19 and 14% of G₀W₀'s gap). DD-PBE0's and HISS's differed from the RPA's by 2 and 5% of it (root mean squares), though their gaps are 17% wider. Where the ionised vacancy barely stays at its site, how far it settles depends on the search. ", "lab_check": "We found no measured thermodynamic level or formation energy of this defect in an amorphous film, so those and their trends with composition are unchecked. In crystalline ZnO, each method makes the vacancy deep, with no stable +1 charge, as is observed. Its filled level's depth there was 32% (1.0 eV) less than its absorption peak's energy in HSE06, which misses our bar of 0.8 eV, and 9 to 11% less in DD-PBE0 and HISS. With no bar set, 53 neutral vacancies' filled levels in amorphous InGaZnO₄ were compared with the mean optical depths of states in two sorts of transistor, which were put down to vacancies only by comparison with DFT. On average HSE06's were 17 and 31% too shallow, DD-PBE0's 36 and 13% too deep, and HISS's within 15%. HSE06's gap of amorphous InGaZnO₄ is 21% under measured ones, and DD-PBE0's and HISS's are 8 to 9% over.", "cell": {"atoms": "In48 Ga24 O108", "side_Å": 13.2, "film's_density_g/cm³": 6.44}, "site": "cell 5, site 131 (In3Ga), an O that was chosen at random, apart from its cell's others", "that_O_in_the_perfect_film": {"its_metals_(and_how_many_O_each_has)": "Ga at 1.98 Å (5 O), In at 2.11 Å (6 O), In at 2.16 Å (6 O), In at 2.19 Å (6 O)", "Bader_charge_e": -1.3, "electron's_potential_energy_over_the_mean_at_O_eV": -0.13, "atoms_within_3.5_Å_xyz": "O 0.00 0.00 0.00; Ga -0.14 1.64 -1.10; In -1.24 -1.06 1.33; In 1.20 -1.11 -1.41; In 1.48 0.69 1.45; O 0.86 2.47 0.30; O 0.55 0.61 -2.52; O 2.81 -0.06 -0.25; O 0.07 -0.26 2.87; O -2.78 0.32 0.91; O 1.33 -2.74 -0.18; O -1.57 -2.80 -0.07; O -1.77 2.40 -1.53; O -2.38 -0.75 -2.36"}, "cell's_gap_eV": {"r²SCAN": 1.41, "DD-PBE0": 3.16, "HISS": 3.32}, "calculated_static_permittivity_in_the_correction": 14.8, "charges": [{"charge": "+2", "starting_structures": "26, of which 5 went to another place or bonding", "has_settled_at_another_O_site": {"its_metals_(and_how_many_O_each_has)": "Ga at 1.97 Å (5 O), In at 2.17 Å (6 O), Ga at 2.18 Å (5 O), In at 2.19 Å (7 O)", "Bader_charge_e": -1.3, "electron's_potential_energy_over_the_mean_at_O_eV": 0.15}, "from_the_chosen_site_Å": 4.04, "film's_change": {"furthest_move": "O by 2.58 Å", "move_over_0.5_Å": "5 O and 1 In", "bonds_broken": "7 In–O and 1 Ga–O", "bonds_made": "8 In–O"}, "formation_energy_eV": {"r²SCAN": 1.6, "DD-PBE0": 2.42}, "of_which_the_images'_correction_in_r²SCAN_eV": 0.34, "a_lower_form_one_hop_away": {"hop": "the vacancy moves", "barrier_in_r²SCAN_eV": 0.56, "formation_energy_eV": {"r²SCAN": 1.25, "DD-PBE0": 2.01}}, "formation_energy_at_the_chosen_site,_before_it_settles_eV": {"r²SCAN": 3.1, "DD-PBE0": 3.86, "HISS": 4.12}}, {"charge": "+1", "starting_structures": "5, of which 5 gave electrons to the conduction band", "no_form": "r²SCAN found none here, and the hybrids weren't tried."}, {"charge": "0", "starting_structures": "35, of which 6 gave electrons to the conduction band", "trapped_electrons": {"of_the_highest_filled_level": "In with 5 O has 15% (and gains 0.50 e), In with 5 O has 11% (and gains 0.36 e), In with 5 O has 4% (and gains 0.14 e)", "closest_of_those_metals": "In–In at 3.01 Å, against 3.24 in the perfect film"}, "film's_change": {"furthest_move": "O by 0.86 Å", "move_over_0.5_Å": "3 O", "bonds_broken": "3 In–O and 1 Ga–O", "bonds_made": "2 In–O"}, "trapped_electrons'_Kohn–Sham_level_eV": {"r²SCAN": 0.05, "DD-PBE0": -0.88, "HISS": -0.48}, "formation_energy_eV": {"r²SCAN": 3.65, "DD-PBE0": 3.46, "HISS": 3.8}}], "level_(+2/0)_from_the_conduction_edge_eV": {"r²SCAN": 1.03, "DD-PBE0": 0.52, "HISS": 0.55}, "that_level_with_the_lower_forms_one_hop_away_eV": {"r²SCAN": 1.2, "DD-PBE0": 0.72, "HISS": 0.76}, "stable_charge_at_the_conduction_edge,_before_any_hop": {"r²SCAN": "+2", "DD-PBE0": "+2", "HISS": "+2"}, "those_methods_agree_on_it": true, "levels_with_every_charge_at_the_chosen_site_eV": {"(+2/0)": {"r²SCAN": 0.27, "DD-PBE0": -0.2, "HISS": -0.16}}, "notes": ["At charge +2, it settled further once its search was pooled with another in this cell.", "At charge +2, the film doesn't go back once the defect is undone, but in r²SCAN stays 0.11 eV over where it began.", "At charge 0, in r²SCAN and HSE06, the highest filled level lies over the conduction edge or within 0.3 eV of it, so in a larger cell the band may take its electrons.", "At charge 0, r²SCAN's search found a way under 0.2 eV high on which it gives electrons to the conduction band.", "HSE06's relaxation of the perfect film moved an atom by 0.6 Å, so its formation energies may include a change of the film's own."], "note_on_the_runs": "A run of rough relaxations has up to four, with the time of all and the steps of the longest.", "run_times": ["rough r²SCAN relaxations of a search, in our DFT code, 26 runs (179 to 180 atoms): 37 to 786 s each on 8 vCPUs (AMD EPYC).", "relaxations with a learned potential, and not DFT, 2 runs (179 atoms): 8 s each on one shared H100.", "rough r²SCAN relaxations of a search, in our DFT code, 19 runs (179 to 180 atoms): 115 to 1,926 s each on 4 vCPUs (AMD EPYC, AMD EPYC 9755, Intel Xeon).", "r²SCAN relaxation and single point, in our DFT code, 6 runs (179 to 180 atoms): 216 to 376 s each on 8 vCPUs (AMD EPYC, AMD EPYC 9755, Intel Xeon).", "single points in HSE06, DD-PBE0, HISS, with the search for lower states, in our DFT code, 3 runs (179 atoms): 45 to 82 s each on one H100.", "HSE06 relaxation and single point, in our DFT code, 3 runs (179 atoms): 22 to 25 s each on one H100.", "the molecule O₂ in each method, in our DFT code (2 atoms): 82 s on one H200.", "r²SCAN force constants by finite differences, in our DFT code (180 atoms): 213 s on 8 vCPUs (AMD EPYC).", "single points in HSE06, DD-PBE0, HISS, with the search for lower states, in our DFT code (180 atoms): 40 s on one H200.", "HSE06 relaxation and single point, in our DFT code (180 atoms): 22 s on one H200.", "single points in r²SCAN, HSE06, DD-PBE0, HISS, with the search for lower states, in our DFT code (180 atoms): 133 s on one H200.", "single points in HSE06, with the search for lower states, in our DFT code (180 atoms): 39 s on one H200."]}